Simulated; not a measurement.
{"fragment": "Cl", "formula": "Cl", "covered_by": "Cl*, 8 in the cell, or 7.2 a nm²", "face": "Mo(321)", "about": "Part of a network of reactions for the thermal atomic layer deposition of Mo on itself. The slab was cut from the crystal at rev-vdW-DF2's lattice (a = 3.149 Å), and is 8.2 Å thick, with its lowest 45% of atoms held. It has narrow (110) terraces, between close-packed steps. In rev-vdW-DF2's tests of this slab with Cl, CO and an adatom, a finer k-mesh than the energies' moved an energy of adsorption by up to 0.02 eV (0.9%), a wider cell (where the site was the same) by 0.010 eV (0.5%), and more held layers by 0.007 eV (0.4%), where the percentages are of those energies' mean size.", "method": "Plane-wave PAW DFT in our DFT code. rev-vdW-DF2 made the structures and vibrations, from starts that learned potentials proposed, and r²SCAN+rVV10, optB88-vdW and RPBE are single points on those structures. optB88-vdW is close kin to rev-vdW-DF2, so their agreement shows little. RPBE has no dispersion, so it binds large fragments too weakly, to the slab and to each other. A star marks what is adsorbed. Energies are electronic, with no zero-point energy unless they say so. PET-MAD ran with D3 dispersion. The slab is Mo66, with its lowest 30 atoms held, in a cell of 1.11 nm² by 22.5 Å, with a dipole correction. Its k-mesh is 2×2 shifted for structures and 3×3 for energies, which are extrapolated from a Gaussian smearing of 0.2 eV. Each energy had a search for lower electronic states. rev-vdW-DF2's also tested for a magnet, and the other methods have spin only where it found one. In a bond or a structure the slab's atoms are marked (s) and the layer's (l), and z is from the slab's highest atom under the layer alone. Atoms count as bonded within 1.22 times the sum of their covalent radii plus 0.1 Å, and hollows of different stacking aren't told apart. Wavenumbers are with the slab held still, so by the reduced mass the stretch of a bond to one of its atoms is too low, by up to about half where that atom is much the lighter. The layer is held still too, so the stretch of a heavy atom's bond to one of its light atoms can be several times too low. The layer's copies are spectators, and whatever the equation names is added to them. Every structure has that same count, which stay whole on the slab but are arranged anew, and its energy is taken against the layer alone, as its own search arranged it, which needn't be the lowest way. What is added can squeeze the spectators into the rest of a small cell, which can cost more than on a wide face at this coverage. Only a metal atom that is added, bare or in a complex, may bond to spectators, and not if one of its ligands is their like. Any other bond to one counts as another species, and so as another step. Whether such a layer would form, or last at a process's temperature, isn't tested here.", "the_layer_alone_in_rev-vdW-DF2": {"copies_by_their_bonds": {"Cl to 2 Mo": 5, "Cl to 3 Mo": 3}}, "known_errors": ["Against 9 binding energies of H, O and small molecules on Ru, Rh and Ir, derived from measurements, the mean absolute error was 0.33 eV (29% of the mean size) in rev-vdW-DF2, 0.49 (43%) in r²SCAN+rVV10, 0.33 (29%) in optB88-vdW and 0.29 (25%) in RPBE. In rev-vdW-DF2, all of them were too strong. RPBE's error is mostly that of NH₃ and two alkanes, which it binds too weakly or not at all. In rev-vdW-DF2, 7 differences between them of over 0.2 eV (0.61 on average) were 25% off, and 100% had the right sign. So rev-vdW-DF2 missed our pass mark (0.2 eV and 25%, with differences under 50% off and 85% right in sign). Trends between faces are barely tested. No measured case had a halogen, a precursor or a large ligand, or was on Mo or a compound.", "That check is of clean faces. Among spectators only two values were checked, water's binding among O on Ru and CO's barrier to burning among O on Rh (with 0.44 of a layer, against the measured 0.5), and the mean absolute error was 0.18 eV (20% of the mean size) in rev-vdW-DF2, 0.33 (37%) in r²SCAN+rVV10, 0.18 (21%) in optB88-vdW and 0.27 (30%) in RPBE. These are too few for a pass.", "A lower arrangement may exist. A fragment that is no step's reactant has seldom had such a start.", "Of 161 random states and tops on covered faces, a search twice as long from another seed found one lower by over 0.1 eV for 29 (18%), by 1.12 eV at most, and only a higher one for 25. It found one for 1 of the 2 that had none.", "In 14 random cases with no spin in the narrower cells, VASP's r²SCAN+rVV10 gave the saddles' heights over their two ends within 0.008 eV of this program's on average (1.0% of their mean size), and 0.04 eV at worst."], "search": "The learned potential PET-MAD relaxed 56 starts, and then 32 changes to the lowest. Another learned potential relaxed the lowest again. DFT relaxed 5 of the proposed structures.", "reaction": "Cl(g) → Cl*", "its_energy_eV": {"covered": {"rev-vdW-DF2": -3.95, "r²SCAN+rVV10": -4.1, "optB88-vdW": -3.89, "RPBE": -3.25, "range": "0.85 eV, 22% of their mean size (0.21 eV without RPBE)", "signs": "agree"}, "clean": {"rev-vdW-DF2": -4.7, "r²SCAN+rVV10": -4.9, "optB88-vdW": -4.68, "RPBE": -4.27}}, "rise_from_the_clean_face_eV": {"rev-vdW-DF2": 0.75, "r²SCAN+rVV10": 0.8, "optB88-vdW": 0.78, "RPBE": 1.02, "range": "0.27 eV, 32% of their mean size (0.05 eV without RPBE)", "signs": "agree"}, "in_rev-vdW-DF2": {"bonded": "Cl to 2 Mo", "bonded_on_the_clean_face": "Cl to 2 Mo", "bonds_to_the_slab_Å": {"Cl1–Mo(s)": [2.46, 2.48]}, "bader_charge_e": -0.54, "work_function_eV": {"the_layer_alone": 5.08, "with_it": 5.24}, "wavenumbers_cm-1": "87 191 267", "to_the_nearest_spectators_Å": ["Cl1–Cl(l) 3.23", "Cl1–Cl(l) 3.23", "Cl1–Cl(l) 3.76"], "structure_Å": "Cl1 0.00 0.00 1.93; Mo(s) -0.54 1.38 -0.07; Mo(s) 1.38 -0.52 -0.04; Cl(l) -0.82 3.11 1.65; Cl(l) 3.16 -0.61 1.65; Cl(l) -3.45 -0.85 0.70"}, "run_times": ["a search for a fragment's layers with the learned potential PET-MAD (84 atoms): 1,745 s on 16 vCPUs (AMD EPYC).", "anneals by molecular dynamics, and relaxations with a learned potential, and not DFT (74 atoms): 164 s on one shared H100.", "relaxations with a learned potential, and not DFT, 2 runs (74 to 75 atoms): 1 s each on one shared H100.", "rev-vdW-DF2 relaxation of a slab in our DFT code, 9 runs (74 to 75 atoms): 67 to 279 s each on 16 vCPUs (AMD EPYC, Intel Xeon).", "rev-vdW-DF2 single point on a slab in our DFT code, with a search for lower electronic states, 4 runs (74 to 75 atoms): 55 to 448 s each on 16 vCPUs (AMD EPYC, Intel Xeon).", "a search for a fragment's poses with the learned potential PET-MAD (67 atoms): 61 s on 16 vCPUs (AMD EPYC).", "a search for a fragment's poses among spectators with the learned potential PET-MAD (75 atoms): 106 s on 16 vCPUs (AMD EPYC).", "r²SCAN+rVV10 single point on a slab in our DFT code, with a search for lower electronic states, 2 runs (74 to 75 atoms): 205 to 207 s each on 16 vCPUs (AMD EPYC).", "optB88-vdW single point on a slab in our DFT code, with a search for lower electronic states, 2 runs (74 to 75 atoms): 68 to 100 s each on 16 vCPUs (AMD EPYC, Intel Xeon).", "RPBE single point on a slab in our DFT code, with a search for lower electronic states, 2 runs (74 to 75 atoms): 41 to 49 s each on 16 vCPUs (AMD EPYC, Intel Xeon).", "rev-vdW-DF2 force constants of an adsorbate by finite differences in our DFT code (75 atoms): 79 s on 16 vCPUs (AMD EPYC)."]}